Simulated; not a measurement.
{"formula": "C21H15N3O", "space_group": "P-1", "property": "relaxed structure and formation energy", "method": {"name": "r²SCAN+rVV10", "program": "dft", "known_error": "On molecular and organic crystals with hydrogen in our tests, none with a Hubbard U, it put 14 formation energies 0.1 eV per atom below their measured enthalpies, and made volumes 5% too small, on average. Its competing phases and elements may have used any of our builds. Put on one zero, their energies agreed within 0.13 meV per atom in nine of ten, but about one magnetic run in fifty ended in another state."}, "notes": ["The hull is built from a list of measured and predicted phases of these elements, in the same method. Most of those were relaxed by a learned potential and then loosely by DFT, which in a few left the potential's cell as it was.", "The formation energy leaves out zero-point energy, which matters with so much hydrogen.", "The cohesive energy is relative to free atoms, and not to free molecules.", "An organic compound can lie far above the hull and still keep, since its bonds change only over high barriers.", "The groups are judged by their atoms' distances, and leave out bonds to metals.", "A label such as C1 counts that element's sites, in the structure's order.", "The formation energy is relative to graphite, H₂ molecules, O₂ molecules and N₂ molecules.", "Our list of phases has no other structure of this formula, so none was compared.", "In a crystal of molecules, the gap in r²SCAN+rVV10 was typically 35 to 45% narrower than by G₀W₀ in our tests."], "structure": {"cell": {"a": 5.912, "b": 10.843, "c": 12.153, "alpha": 78.02, "beta": 78.02, "gamma": 86.17}, "sites": [["C", "2i", 0.0125, 0.157, 0.2922], ["C", "2i", 0.0482, 0.323, 0.7474], ["C", "2i", 0.0517, 0.6812, 0.1328], ["C", "2i", 0.0605, 0.2186, 0.0544], ["C", "2i", 0.1309, 0.848, 0.8786], ["C", "2i", 0.1441, 0.1594, 0.463], ["C", "2i", 0.155, 0.8788, 0.7604], ["C", "2i", 0.2038, 0.224, 0.2255], ["C", "2i", 0.227, 0.2542, 0.1068], ["C", "2i", 0.251, 0.5517, 0.2997], ["C", "2i", 0.2576, 0.2473, 0.7437], ["C", "2i", 0.2784, 0.2029, 0.859], ["C", "2i", 0.321, 0.5664, 0.767], ["C", "2i", 0.3503, 0.5589, 0.1803], ["C", "2i", 0.3694, 0.4817, 0.3831], ["C", "2i", 0.3715, 0.9068, 0.2017], ["C", "2i", 0.391, 0.865, 0.3164], ["C", "2i", 0.4258, 0.2138, 0.6557], ["C", "2i", 0.42, 0.5756, 0.6497], ["C", "2i", 0.4344, 0.502, 0.8502], ["C", "2i", 0.4645, 0.1274, 0.8873], ["H", "2i", 0.0927, 0.119, 0.5537], ["H", "2i", 0.1468, 0.2621, 0.4503], ["H", "2i", 0.1535, 0.6105, 0.792], ["H", "2i", 0.2601, 0.8763, 0.9192], ["H", "2i", 0.2242, 0.966, 0.1817], ["H", "2i", 0.302, 0.9317, 0.708], ["H", "2i", 0.2612, 0.8931, 0.3842], ["H", "2i", 0.2876, 0.4756, 0.4726], ["H", "2i", 0.3165, 0.1222, 0.4308], ["H", "2i", 0.3349, 0.254, 0.2638], ["H", "2i", 0.3774, 0.3049, 0.0552], ["H", "2i", 0.3271, 0.6274, 0.5856], ["H", "2i", 0.3601, 0.4981, 0.9401], ["H", "2i", 0.4139, 0.2496, 0.567], ["H", "2i", 0.4814, 0.0977, 0.9759], ["O", "2i", 0.0236, 0.8779, 0.5918], ["N", "2i", 0.0481, 0.6123, 0.3352], ["N", "2i", 0.091, 0.246, 0.9329], ["N", "2i", 0.2448, 0.6244, 0.0952]], "relaxed_in": "r²SCAN+rVV10", "before_relaxation": {"source": "a measured one from the Crystallography Open Database", "space_group": "P-1", "cell": {"a": 5.926, "b": 11.089, "c": 12.334, "alpha": 79.32, "beta": 78.33, "gamma": 86.45}, "sites": [["C", "2i", 0.0129, 0.1585, 0.2799], ["C", "2i", 0.05, 0.3223, 0.7471], ["C", "2i", 0.0507, 0.6808, 0.1358], ["C", "2i", 0.0575, 0.2202, 0.0487], ["C", "2i", 0.1272, 0.8485, 0.888], ["C", "2i", 0.1427, 0.1577, 0.4512], ["C", "2i", 0.1498, 0.8786, 0.7728], ["C", "2i", 0.1971, 0.2273, 0.2174], ["C", "2i", 0.2185, 0.2577, 0.1016], ["C", "2i", 0.2455, 0.5529, 0.2989], ["C", "2i", 0.258, 0.2473, 0.7434], ["C", "2i", 0.2761, 0.2031, 0.8555], ["C", "2i", 0.3334, 0.5666, 0.7662], ["C", "2i", 0.3452, 0.5591, 0.1826], ["C", "2i", 0.3605, 0.4841, 0.3804], ["C", "2i", 0.3775, 0.905, 0.2039], ["C", "2i", 0.3944, 0.8629, 0.316], ["C", "2i", 0.4257, 0.2139, 0.6572], ["C", "2i", 0.4324, 0.5739, 0.6512], ["C", "2i", 0.4427, 0.5028, 0.8468], ["C", "2i", 0.4584, 0.128, 0.8832], ["H", "2i", 0.1094, 0.1182, 0.5305], ["H", "2i", 0.134, 0.2471, 0.446], ["H", "2i", 0.1891, 0.6066, 0.7876], ["H", "2i", 0.238, 0.8747, 0.924], ["H", "2i", 0.2511, 0.9571, 0.1872], ["H", "2i", 0.2772, 0.9249, 0.7295], ["H", "2i", 0.2806, 0.8876, 0.3744], ["H", "2i", 0.2936, 0.4778, 0.4579], ["H", "2i", 0.2979, 0.1328, 0.4162], ["H", "2i", 0.3079, 0.2534, 0.2535], ["H", "2i", 0.345, 0.3047, 0.0583], ["H", "2i", 0.3551, 0.6192, 0.5956], ["H", "2i", 0.3751, 0.5001, 0.9239], ["H", "2i", 0.4165, 0.2436, 0.5808], ["H", "2i", 0.4706, 0.1, 0.9595], ["O", "2i", 0.0226, 0.8787, 0.6059], ["N", "2i", 0.0426, 0.6135, 0.3344], ["N", "2i", 0.089, 0.247, 0.9285], ["N", "2i", 0.242, 0.6241, 0.098]]}}, "values": {"formation_energy_eV_per_atom": -0.018, "energy_above_hull_meV_per_atom": 205, "cohesive_energy_eV_per_atom": 5.37, "band_gap_eV": 2.33, "gap_is_direct": false, "least_direct_gap_eV": 2.4, "density_g_per_cm3": 1.45, "volume_Å3_per_atom": 9.32, "magnetic_order": "none", "covalent_groups_of_non_metals_per_formula_unit": {"C21H15N3O": 1}, "dimensions_of_bonding": 0, "is_polar": false, "nearest_neighbours_Å": {"C–H": 1.08, "C–N": 1.3, "C–O": 1.36, "C–C": 1.37}, "neighbours": {"C1": "1 O at 1.36 Å and 2 C at 1.40 Å", "C2, C4, C10, C12 and C14": "1 N at 1.31 to 1.42 Å and 2 C at 1.39 to 1.45 Å", "C3": "2 N at 1.30 and 1.38 Å and 1 C at 1.45 Å", "C5, C7, C8, C9, C13, C15, C16, C17, C18, C19, C20 and C21": "1 H at 1.08 to 1.09 Å and 2 C at 1.37 to 1.41 Å (C–C–C 118 to 121°)", "C6": "3 H (2 at 1.09 and 1 at 1.10 Å) and 1 O at 1.42 Å", "C11": "3 C (1 at 1.39, 1 at 1.41 and 1 at 1.44 Å)", "H1, H2, H3, H4, H5, H6, H7, H8, H9, H10, H11, H12, H13, H14 and H15": "1 C at 1.08 to 1.10 Å", "O": "2 C at 1.36 and 1.42 Å (117° apart)", "N1 and N3": "2 C at 1.30 to 1.37 Å (114 to 115° apart)", "N2": "3 C (1 at 1.38, 1 at 1.39 and 1 at 1.42 Å)"}, "lowest_mixture_of_other_formulas": [{"formula": "C", "share_of_atoms": 0.5}, {"formula": "NH3", "space_group": "P2_13", "share_of_atoms": 0.2, "formation_energy_eV_per_atom": -0.365, "structure_is_from": "the Materials Project"}, {"formula": "NH3·H2O", "space_group": "Pbca", "share_of_atoms": 0.175, "formation_energy_eV_per_atom": -0.675}, {"formula": "CH4", "space_group": "I-43m", "share_of_atoms": 0.125, "formation_energy_eV_per_atom": -0.258, "structure_is_from": "the Materials Project"}], "energy_above_that_mixture_meV_per_atom": 205}, "measured": ["Measured at 173 K: a = 5.926 Å, b = 11.089 Å, c = 12.334 Å, α = 79.32°, β = 78.33° and γ = 86.45° (Hung et al., Organic & biomolecular chemistry, 2014; COD 7153927). The relaxed volume is 4.4% smaller. In the measured cell, the relaxed fractional coordinates put every atom but H within 0.18 Å of its measured place, and every H within 0.29 Å. A measured place of H is often rough, above all where it was found with X-rays, which hardly see H and put it too near the atom that it is bonded to."], "notes_on_the_results": {"notes": ["DFT reaches this structure both by itself and after a learned potential has taken the relaxation's first steps. No distortion of lower symmetry was looked for, except any that an order of spins or orbitals brings, so the crystal may be unstable against one.", "The strongest bonds, judged by their lengths, form separate C₂₁H₁₅ON₃ groups, and the shortest contact between those is H–H at 2.07 Å. Between atoms other than H it is O–O at 3.13 Å.", "No moments survive from a start with parallel spins.", "The band gap is indirect, from Γ to the zone-boundary point k = (0.5, 0, 0). The least direct gap lies at a point near k = (0.32, 0.1, 0.36). Here k is in the reciprocal axes of the conventional cell."]}, "run_times": {"relaxation_and_ground_state": ["The learned potential PET-MAD, first guess at the structure, which DFT may not use (80 atoms): 46 s on 4 vCPUs (Intel Xeon).", "r²SCAN+rVV10 single point, 2 runs (80 atoms, spin-polarised): 37 s (12 k-points) and 40 s (16 k-points) on 16 vCPUs (Intel Xeon).", "r²SCAN+rVV10 relaxation, 4 runs (80 atoms): from 22 s (16 k-points, 2 steps) to 73 s (63 k-points, 2 steps) on 16 vCPUs (Intel Xeon), summing to 3.5 min.", "r²SCAN+rVV10 single point with band energies, 2 runs (80 atoms, 16 k-points): 51 s (bands at 60 k-points) and 52 s (bands at 67 k-points) on 16 vCPUs (Intel Xeon).", "Together these used 1.8 vCPU-hours."]}}